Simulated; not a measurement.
{"formula": "CaZnSi", "space_group": "P6_3/mmc", "property": "optical response and colour of a metal", "method": {"name": "r²SCAN", "program": "dft", "known_error": "In our tests on 21 metals, its reflectance near 633 nm missed the measured one by 4 percentage points in the median, but by 19 to 28 in copper, TiN and AuAl₂, and in an earlier test by 38 in VN."}, "notes": ["The spectrum is that of independent particles, without local fields or spin–orbit coupling. The free electrons' damping isn't calculated, but taken as 0.1 eV. The transitions between bands are smeared by 0.1 eV, and their lifetimes, which would smooth peaks and dips, are left out.", "A reflectance is a flat surface's at normal incidence, and the colour is that of its mirror reflection in daylight. They and ε are means over polarisations. The film is free-standing and has that mean ε, and the sunlight is AM1.5G. The sphere is far smaller than the wavelength, and a value for a range is a mean over photon energy. The dip is the lowest clear local minimum from 390 to 750 nm, and its place is only rough.", "The lowest plasmon is taken as the first energy at which ε₁ rises through zero with an ε₂ under 2, or under 5 if that zero is sharp. The strongest peak of energy loss can lie far higher. Over 8 eV ε₁ often grazes zero, so the plasmon can be many eV wide, and another zero could have counted. Its energy hasn't been tested against measurement.", "The remaining notes are on the crystal's structure and ground state.", "A crystal with this formula and space group has been made, but this one began from another, predicted structure, and needn't have the same arrangement of atoms."], "values": {"unscreened_plasma_energy_of_free_electrons_eV": 2.83, "least_unscreened_plasma_energy_over_polarisations_eV": 2.24, "polarisation_of_plasmon_and_onset": "across c", "lowest_plasmon_eV": 13.35, "interband_onset_eV": null, "reflectance_percent": {"450 nm": 36, "550 nm": 53, "633 nm": 50, "650 nm": 47}, "permittivity_at_633_nm": {"ε1": 16, "ε2": 22}, "dip_in_reflectance": {"wavelength_nm": 410, "reflectance_percent": 32}, "interband_ε2": {"0.5 eV": 15, "0.75 eV": 16, "1 eV": 11, "1.25 eV": 6.3, "1.5 eV": 8.1, "2 eV": 24, "3 eV": 7.8, "5 eV": 7.7}, "colour_CIELAB": {"L*": 77, "a*": -8, "b*": 16, "C*": 17}, "sunlight_absorbed_by_an_opaque_piece_percent": 57, "daylight_through_a_10_nm_film_percent": 22, "width_of_hyperbolic_range_eV": 0.0, "absorption_of_a_small_sphere_in_water_um2_per_um3": {"400 to 700 nm": 16, "700 to 1350 nm": 5.7}, "mean_interband_ε2_from_800_to_2500_nm": 11}, "structure": {"cell": {"a": 4.156, "c": 17.065}, "sites": [["Ca", "2a", 0, 0, 0], ["Ca", "2b", 0, 0, 0.25], ["Zn", "4f", "1/3", "2/3", 0.1251], ["Si", "4f", "1/3", "2/3", 0.6232]], "relaxed_in": "r²SCAN", "starting_structure": "a calculated one from the Alexandria database"}, "ground_state": {"method": "r²SCAN", "program": "dft", "energy_above_hull_meV_per_atom": 23, "magnetic_order": "none"}, "notes_on_the_results": {"notes": ["The free electrons' plasma energy is 2.83 eV (3.1 across c and 2.2 along c). The plasmon is given for light polarised across c, where the crystal conducts best. That polarisation's ε₁ first rises through zero at 0.75 eV, but with an ε₂ of 13 that is too damped to count as a plasmon. The lowest zero that is sharp, or has little loss, is the plasmon at 13.35 eV.", "Up to 8 eV, the mean ε₂ of the transitions between bands has local peaks of 20 at 0.8 eV, 25 at 2.1 eV and 15 at 3.7 eV. For light polarised across c, the ε₂ of the transitions between bands is already over 1 at 0.3 eV, the lowest energy that is looked at, so no onset is given. A clear window, in which it stays under 1 just above the plasmon, is looked for only where the plasmon lies under 5 eV.", "At 633 nm, by axis, ε is 19 + 26i across c and 12 + 14i along c. Depending on the polarisation, it reflects 54% across c and 42% along c, a contrast of 11 points by the unrounded values.", "Between 0.5 and 5 eV, a small sphere of it in water absorbs with its most prominent peak at 2.68 eV, where its cross-section for each volume is 26 μm² per μm³ and ε is −1.4 + 9.9i for the polarisation that absorbs most. By 5 eV that cross-section has risen further, to 67. The sphere's plasmon needs ε₁ near −3.5 and a small ε₂.", "From 3.69 eV to 5.20 eV, ε₁ is negative for one polarisation and positive for another, and that is the widest of several such stretches. But to count as hyperbolic it has to be larger in size than ε₂ in both, and no such range is 0.05 eV wide. Within that stretch it comes nearest at 4.24 eV, where ε is −5.0 + 11i across c and 4.2 + 9.5i along c.", "The remaining notes are on the crystal's structure and ground state.", "The crystal lies 23 meV per atom above another structure of this formula, one from the Materials Project in space group P6_3/mmc too but with its atoms arranged differently."]}, "run_times": {"this_property": ["r²SCAN single point with independent-particle optics (12 atoms, 363 k-points, 146 bands, k·p interpolation between the k-points): 2.8 min on 4 vCPUs (Intel Xeon)."]}}